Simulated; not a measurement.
{"formula": "Mg2Pd4AuTe", "space_group": "R-3m", "property": "plasma frequency and Fermi velocity", "method": {"name": "r²SCAN", "program": "The DFT code and BoltzTraP2 26.3.1", "known_error": "In our tests on 28 metals, its plasma frequencies missed the measured ones by 13% in the median and were mostly too high, most of all in the magnets Fe and FeSn, at 1.7 and 2.6 times the measured."}, "notes": ["BoltzTraP2 interpolated the bands from 1248 irreducible k-points. The sums over the Fermi surface are at 300 K, without spin–orbit coupling. The plasma frequency is Drude's, unscreened. All electrons are taken to have one mean free path λ, which isn't calculated. Correlations that make electrons heavier are left out."], "values": {"plasma_frequency_eV": 4.57, "rms_fermi_velocity_1e5_m_per_s": 6.82, "resistivity_times_mean_free_path_1e-16_ohm_m2": 17.0, "lowest_plasma_frequency_eV": 3.78, "highest_plasma_frequency_eV": 4.91, "resistivity_times_mean_free_path_along_best_axis_1e-16_ohm_m2": 15.0, "resistivity_times_mean_free_path_along_worst_axis_1e-16_ohm_m2": 23.1}, "structure": {"cell": {"a": 4.553, "c": 22.343}, "sites": [["Mg", "6c", 0, 0, 0.2582], ["Pd", "6c", 0, 0, 0.128], ["Pd", "6c", 0, 0, 0.3771], ["Au", "3a", 0, 0, 0], ["Te", "3b", 0, 0, 0.5]], "relaxed_in": "r²SCAN", "starting_structure": "a calculated one from the Alexandria database"}, "ground_state": {"method": "r²SCAN", "program": "dft", "energy_above_hull_meV_per_atom": 89, "magnetic_order": "none"}, "notes_on_the_results": {"notes": ["The plasma frequency is 4.91 eV in the ab plane and 3.78 along c, with a root mean square of 4.57. On their own k-mesh, these sums have 0.29 states per eV and atom at the Fermi level.", "The resistivity times λ is 15.0 × 10⁻¹⁶ Ω m² in the ab plane and 23.1 along c, with a harmonic mean of 17.0."]}, "run_times": {"this_property": ["r²SCAN single point with band energies (8 atoms, 392 k-points, bands at 58 k-points): 15 s on 4 vCPUs (AMD EPYC).", "r²SCAN single point with band energies, 6 runs (8 atoms, 392 k-points): from 9 s (bands at 169 k-points) to 27 s (bands at 1,248 k-points) on 16 vCPUs (AMD EPYC), summing to 96 s.", "BoltzTraP2, band interpolation and Boltzmann transport, 4 runs (8 atoms, 5 bands): from 9 s (169 irreducible k-points) to 14 s (1,248 irreducible k-points) on 4 vCPUs (AMD EPYC), summing to 43 s.", "Together these used 29 vCPU-minutes."]}}